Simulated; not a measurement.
{"formula": "BaEu(CN2)Br2", "space_group": "Cm", "property": "band gap", "method": {"name": "HSE06, without phonons or spin–orbit coupling", "program": "our DFT code", "known_error": "In our tests on three rock-salt chalcogenides of divalent europium, HSE06's gap was 1 to 1.5 eV narrower than the measured one, and we have no test on its other compounds."}, "notes": ["The least direct gap is taken within one spin.", "With divalent europium this gap depends on the code: VASP's is usually about 0.3 eV narrower than our DFT code's.", "HSE06 with spin–orbit coupling isn't set up here for magnets.", "Coordinates of k are in the reciprocal axes of the conventional cell.", "The remaining notes are on the crystal's structure and ground state.", "r²SCAN can make the volume of a compound of divalent Eu 5% too small.", "r²SCAN puts europium's filled 4f states too high, so the real gap may be much wider than r²SCAN's.", "r²SCAN can choose the wrong magnetic order, or give one to a crystal that really has none."], "caution": "The crystal's structure or ground state is in some doubt; see the notes after the results.", "structure": {"cell": {"a": 10.104, "b": 4.474, "c": 7.672, "beta": 96.88}, "sites": [["Ba", "2a", 0, 0, 0], ["Eu", "2a", 0.3577, 0, 0.5704], ["C", "2a", 0.6746, 0, 0.7699], ["N", "2a", 0.5616, 0, 0.8151], ["N", "2a", 0.7875, 0, 0.7244], ["Br", "2a", 0.0479, 0, 0.4494], ["Br", "2a", 0.3107, 0, 0.1521]], "relaxed_in": "r²SCAN", "starting_structure": "a calculated one from the Open Quantum Materials Database"}, "values": {"band_gap_eV": 3.11, "gap_type": "indirect", "valence_top_at": "zone-boundary point k = (1, 0, −0.5)", "conduction_bottom_at": "Γ", "least_direct_gap_eV": 3.22, "least_direct_gap_at": "Γ", "band_gap_with_spin_orbit_eV": null}, "ground_state": {"method": "r²SCAN", "program": "our DFT code", "energy_above_hull_meV_per_atom": 25, "band_gap_eV": 1.19, "magnetic_order": "ferromagnetic", "kind_of_order_is_decided_in_this_method": false}, "notes_on_the_results": {"notes": ["Both edges belong to the majority spin.", "The remaining notes are on the crystal's structure and ground state.", "The magnetic order is undecided, since the lowest states are too close to rank with confidence.", "The gap depends on the order: in r²SCAN and on the same k-points, another state, with opposed spins and no net moment, has a gap that is 0.09 eV wider."]}, "run_times": {"this_property": ["Our DFT code, HSE06 single point with band energies (7 atoms, 50 k-points, bands at 6 k-points, spin-polarised): 31 s on 16 vCPUs (Intel Xeon)."]}}